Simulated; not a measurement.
{"formula": "SrCa2LaCo", "space_group": "P4/mmm", "property": "magnetic moments under pressure", "method": {"name": "r²SCAN, from cells of slightly less and more volume with the shape and atoms relaxed, at 0 K", "program": "dft", "known_error": "In our tests of r²SCAN on three strongly magnetic metals, the net moment's fall with pressure was within 12% of the measured one in two of them, but three times too small in YFe₂, and in 29 crystals whose d ln m/d ln V was 1 or more, another meta-GGA found no magnetic order in half, and typically differed by a factor of two in the rest."}, "notes": ["The remaining notes are on the crystal's structure and ground state.", "r²SCAN puts the magnetic metals Cr, Fe and Co too low in energy beside many of their compounds, so one that has been made can seem unstable, most of all where that element is among its competing phases.", "r²SCAN can give a metal moments that are too large, or that the real one lacks, and can choose the wrong order."], "caution": "The crystal's structure or ground state is in some doubt; see the notes after the results.", "values": {"log_moment_slope_with_log_volume": 2.15, "hydrostatic_bulk_modulus_GPa": 22.8}, "structure": {"cell": {"a": 5.93, "c": 5.212}, "sites": [["Sr", "1a", 0, 0, 0], ["Ca", "2e", 0, 0.5, 0.5], ["La", "1c", 0.5, 0.5, 0], ["Co", "1d", 0.5, 0.5, 0.5]], "relaxed_in": "r²SCAN", "starting_structure": "a calculated one from the Alexandria database"}, "ground_state": {"method": "r²SCAN", "program": "dft", "energy_above_hull_meV_per_atom": 119, "magnetic_order": "ferromagnetic", "kind_of_order_is_decided_in_this_method": false}, "notes_on_the_results": {"notes": ["With 2% less and more volume (steps of 0.02 in ln V), and the shape and atoms relaxed, in the same magnetic order, the pressure changes by +0.47 and −0.44 GPa, which is a bulk modulus of 22.8 GPa. Each 1% of volume changes a by 0.40% and c by 0.19%.", "The integral of the spin density's size, which is 0.56 μB per atom, changes by −4.38% when squeezed and by +4.20% when stretched, so d ln m/d ln V is 2.15. The net moment changes by +0.014 and −0.018 μB per formula unit.", "The remaining notes are on the crystal's structure and ground state.", "The magnetic order is undecided, since the lowest states are too close to rank with confidence."]}, "run_times": {"this_property": ["r²SCAN relaxation in a fixed cell, 5 runs (5 atoms, 490 k-points, spin-polarised, 1 step): 11 to 34 s each on 16 vCPUs, summing to 1.8 min."]}}